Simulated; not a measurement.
{"formula": "ZrMnAs", "space_group": "Pnma", "property": "relaxed structure and formation energy", "method": {"name": "r²SCAN", "program": "dft", "known_error": "On magnetic metals in our tests, it missed measured formation enthalpies by 0.08 eV per atom and volumes by 2% on average. Its competing phases and elements may have used any of our builds. Put on one zero, their energies agreed within 0.13 meV per atom in nine of ten, but about one magnetic run in fifty ended in another state."}, "notes": ["A learned potential took the relaxation's first steps, and DFT finished it. No distortion of lower symmetry was looked for, except any that an order of spins or orbitals brings, so the crystal may be unstable against one.", "The hull is built from a list of measured and predicted phases of these elements, in the same method. Most of those were relaxed by a learned potential and then loosely by DFT, which in a few left the potential's cell as it was.", "In our tests the cohesive energies of 22 transition metals missed by 0.4 eV per atom on average, and a compound carries its elements' errors in proportion.", "The states at the Fermi level are averaged over about 0.1 eV.", "r²SCAN can give a metal moments that are too large, or that the real one lacks, and can choose the wrong order.", "r²SCAN's large moments on Mn made several metals' volumes over 5% too large in our tests."], "caution": "Some of these results are doubtful; see the notes after them.", "structure": {"cell": {"a": 6.675, "b": 3.776, "c": 7.886}, "sites": [["Zr", "4c", 0.0358, 0.25, 0.171], ["Mn", "4c", 0.1368, 0.25, 0.5595], ["As", "4c", 0.2621, 0.25, 0.8672]], "relaxed_in": "r²SCAN", "before_relaxation": {"source": "a calculated one, made by putting other elements into a structure from the Materials Project or the Crystallography Open Database and relaxing it with the learned potential PET-OMat", "space_group": "Pnma", "cell": {"a": 6.621, "b": 3.781, "c": 7.698}, "sites": [["Zr", "4c", 0.0326, 0.25, 0.1768], ["Mn", "4c", 0.1334, 0.25, 0.5578], ["As", "4c", 0.2634, 0.25, 0.8717]]}}, "values": {"formation_energy_eV_per_atom": -0.866, "energy_above_hull_meV_per_atom": 21, "cohesive_energy_eV_per_atom": 4.8, "band_gap_eV": 0.0, "states_at_fermi_level_per_eV_per_atom": 0.6, "unenhanced_sommerfeld_coefficient_mJ_per_K2_per_mol_of_atoms": 1.41, "density_g_per_cm3": 7.39, "volume_Å3_per_atom": 16.56, "magnetic_order": "antiferromagnetic", "kind_of_order_is_decided_in_this_method": true, "net_moment_μB_per_formula_unit": 0.0, "dimensions_of_bonding": 3, "is_polar": false, "nearest_neighbours_Å": {"Mn–As": 2.51, "Zr–As": 2.76}, "neighbours": {"Zr": "5 As (2 at 2.76, 2 at 2.79 and 1 at 2.83 Å), 6 Mn at 3.02 to 3.22 Å and 4 Zr (2 at 3.33 and 2 at 3.56 Å)", "Mn": "4 As (2 at 2.51 and 2 at 2.57 Å), 2 Mn at 2.79 Å and 6 Zr at 3.02 to 3.22 Å [MnAs₄ tetrahedron, angles 96 to 119°]", "As": "4 Mn (2 at 2.51 and 2 at 2.57 Å) and 5 Zr (2 at 2.76, 2 at 2.79 and 1 at 2.83 Å)"}, "lowest_mixture_of_other_formulas": [{"formula": "ZrAs", "space_group": "P6_3/mmc", "share_of_atoms": 0.667, "formation_energy_eV_per_atom": -1.332, "structure_is_from": "the Materials Project"}, {"formula": "Mn", "share_of_atoms": 0.333}], "energy_above_that_mixture_meV_per_atom": 21}, "notes_on_the_results": {"notes": ["Through its 5 As, Zr shares edges with 6 Zr and 6 Mn, and corners with 8 Zr (Zr–As–Zr 137 to 139°) and 8 Mn. Through its 4 As, Mn shares edges with 6 Zr and 2 Mn, and corners with 8 Zr and 8 Mn (Mn–As–Mn 97 to 131°).", "The formation energy is relative to ω-Zr (lower in r²SCAN than its usual form), antiferromagnetic δ-Mn (lower in r²SCAN than its usual form) and black As (not its usual form).", "Another structure of this formula, one built by analogy with a form of TiMnAs, in space group P-62m, lies 4 meV per atom above the crystal, which counts as a tie, and has nearly the same volume.", "The relaxed crystal is itself among the listed phases, one built by analogy with a form of ZrNiAs.", "Against the structure on which the magnetic orders were first compared, the lowest one's relaxation shifts atoms by up to 0.05 Å."]}, "run_times": {"relaxation_and_ground_state": ["The learned potential PET-OMat, first guess at the structure, which DFT may not use (12 atoms): 10 s on 4 vCPUs (Intel Xeon).", "r²SCAN single point, 19 runs: from 19 s (12 atoms, 54 k-points, spin-polarised) to 2.5 min (12 atoms, 480 k-points, spin-polarised) on 4 vCPUs, summing to 15 min.", "r²SCAN relaxation, 2 runs (12 atoms, spin-polarised, 6 steps): 4 s (216 k-points) and 4 s (200 k-points) on one H100 GPU.", "r²SCAN relaxation (12 atoms, 200 k-points, spin-polarised, 6 steps): 18 s on 16 vCPUs (AMD EPYC).", "r²SCAN single point (12 atoms, 240 k-points, spin-polarised, light settings): 89 s on 4 vCPUs (Intel Xeon 6975P-C).", "r²SCAN single point with band energies (12 atoms, 480 k-points, bands at 304 k-points, spin-polarised): 4 s on one H100 GPU.", "Together these used 70 vCPU-minutes and 13 s of an H100."]}}